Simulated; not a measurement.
{"formula": "FeN2", "space_group": "Pnnm", "property": "phonon spectrum", "method": {"name": "harmonic phonons by finite displacements in r²SCAN", "program": "The DFT code for the forces and phonopy 4.13 for the interpolation, with our own scripts for the force constants and sums", "known_error": "In our tests on crystals that r²SCAN makes magnetic metals, the highest optical frequency at Γ, without any longitudinal shift, was typically 4% from the measured one and at worst 19% (12 crystals), but it gave a stable ferromagnet (hcp Co) a large imaginary mode in two programs."}, "notes": ["The force constants are from frozen waves at 15 distinct wavevectors, on a superlattice that is at least 10 Å across.", "The electrons are smeared by 0.15 eV, which weakens any anomaly that comes from the Fermi surface.", "The sums over the modes are given whether or not the crystal survives to each temperature, and leave out anharmonicity, thermal expansion, the electrons' part and the spins' part.", "The k-points can move a metal's low modes far: in our tests a denser mesh raised one by half in one metal, and made a large imaginary one real in another.", "An instability that the Fermi surface causes between the calculated wavevectors could be missed, as could a weak one to a uniform strain.", "The Debye temperature is that of a Debye spectrum with the same mean frequency, and can lie far from the usual one, which rests on the sound waves.", "The dispersion's lines are in the reciprocal axes of the conventional cell, and run from Γ up to the wave that doubles the primitive cell. A point with * is interpolated, which is least sure for the lowest branches, and can make a real mode imaginary.", "Wavevectors q are in the reciprocal axes of the conventional cell.", "The remaining notes are on the crystal's structure and ground state.", "A non-collinear magnetic order, of which none was calculated, may be lower.", "r²SCAN can give a metal moments that are too large, or that the real one lacks, and can choose the wrong order."], "structure": {"cell": {"a": 3.749, "b": 4.604, "c": 2.798}, "sites": [["Fe", "2a", 0, 0, 0], ["N", "4g", 0.1386, 0.4101, 0]], "relaxed_in": "r²SCAN", "starting_structure": "a calculated one from the Open Quantum Materials Database"}, "values": {"has_imaginary_modes": false, "highest_frequency_cm-1": 1109, "optical_frequencies_at_gamma_cm-1": [164, 275, 302, 391, 394, 495, 501, 507, 512, 588, 596, 652, 669, 1020, 1046], "frequencies_at_zone_boundary_cm-1": {"q = (0, 1/2, 0)": [121, 121, 179, 179, 295, 295, 370, 370, 516, 516, 522, 522, 556, 556, 697, 697, 1054, 1054], "q = (1/2, 1/2, 0)": [193, 193, 251, 251, 364, 364, 379, 379, 470, 470, 528, 528, 554, 554, 709, 709, 1109, 1109], "q = (1/2, 0, 0)": [194, 194, 211, 211, 331, 331, 387, 387, 517, 517, 530, 530, 559, 559, 669, 669, 1088, 1088], "q = (1/2, 0, 1/2)": [201, 201, 260, 260, 297, 297, 463, 463, 503, 503, 541, 541, 561, 561, 657, 657, 1020, 1020], "q = (0, 0, 1/2)": [206, 206, 274, 274, 323, 323, 477, 477, 497, 497, 521, 521, 588, 588, 655, 655, 1085, 1085], "q = (0, 1/2, 1/2)": [261, 261, 276, 276, 349, 349, 450, 450, 478, 478, 500, 500, 613, 613, 702, 702, 1104, 1104], "q = (1/2, 1/2, 1/2)": [269, 269, 281, 281, 308, 308, 439, 439, 486, 486, 542, 542, 584, 584, 682, 682, 1032, 1032]}, "dispersion_cm-1": {"(ζ, 0, 0)": {"ζ = 0": [0, 0, 0, 164, 275, 302, 391, 394, 495, 501, 507, 512, 588, 596, 652, 669, 1021, 1046], "ζ = 1/8*": [55, 68, 103, 173, 285, 296, 393, 395, 504, 508, 510, 515, 584, 585, 656, 670, 1035, 1051], "ζ = 1/4": [109, 125, 189, 197, 282, 311, 394, 395, 513, 515, 522, 530, 565, 577, 659, 672, 1064, 1064], "ζ = 3/8*": [163, 169, 200, 245, 286, 335, 390, 391, 515, 524, 527, 529, 559, 567, 663, 672, 1078, 1085], "ζ = 1/2": [194, 194, 211, 211, 331, 331, 387, 387, 517, 517, 530, 530, 559, 559, 669, 669, 1088, 1088]}, "(0, ζ, 0)": {"ζ = 0": [0, 0, 0, 164, 275, 302, 391, 394, 495, 501, 507, 512, 588, 596, 652, 669, 1021, 1046], "ζ = 1/8*": [35, 48, 91, 161, 268, 307, 388, 391, 499, 503, 509, 513, 581, 592, 659, 674, 1025, 1048], "ζ = 1/4*": [68, 94, 153, 174, 249, 317, 380, 382, 508, 509, 514, 515, 569, 579, 675, 685, 1035, 1052], "ζ = 3/8*": [98, 138, 140, 212, 250, 318, 372, 374, 513, 517, 519, 519, 559, 564, 690, 695, 1046, 1056], "ζ = 1/2": [121, 121, 179, 179, 295, 295, 370, 370, 516, 516, 522, 522, 556, 556, 697, 697, 1054, 1054]}, "(0, 0, ζ)": {"ζ = 0": [0, 0, 0, 164, 275, 302, 391, 394, 495, 501, 507, 512, 588, 596, 652, 669, 1021, 1046], "ζ = 1/8*": [55, 84, 107, 190, 286, 290, 411, 415, 497, 498, 522, 526, 581, 590, 650, 670, 1033, 1054], "ζ = 1/4*": [112, 164, 205, 247, 265, 300, 445, 457, 495, 505, 532, 552, 564, 582, 647, 669, 1060, 1069], "ζ = 3/8*": [165, 228, 240, 285, 296, 303, 468, 479, 492, 506, 522, 537, 578, 587, 648, 664, 1079, 1081], "ζ = 1/2": [206, 206, 274, 274, 323, 323, 477, 477, 497, 497, 521, 521, 588, 588, 655, 655, 1085, 1085]}}, "density_of_states": {"bin_width_cm-1": 100, "percent_of_modes": [1, 7, 19, 10, 12, 29, 11, 1, 0, 0, 11, 0]}, "mean_frequency_cm-1": 502, "mean_frequency_by_element_cm-1": {"Fe": 283, "N": 611}, "debye_temperature_of_the_mean_frequency_K": 963, "widest_gap_cm-1": 311, "branch_groups": [{"branches": 14, "range_cm-1": [0, 613], "kinetic_energy_percent": {"N": 58, "Fe": 42}}, {"branches": 2, "range_cm-1": [647, 709], "kinetic_energy_percent": {"N": 97}}, {"branches": 2, "range_cm-1": [1020, 1109], "kinetic_energy_percent": {"N": 100}}], "zero_point_energy_meV_per_atom": 93.3, "vibrational_free_energy_meV_per_atom": {"50 K": 93, "100 K": 93, "200 K": 89, "298 K": 80, "600 K": 20, "1000 K": -111}, "vibrational_entropy_J_per_K_mol_atoms": {"50 K": 0.2, "100 K": 1.5, "200 K": 6.5, "298 K": 11.9, "600 K": 25.3, "1000 K": 37.0}, "isochoric_heat_capacity_J_per_K_mol_atoms": {"50 K": 0.7, "100 K": 3.8, "200 K": 11.1, "298 K": 15.9, "600 K": 21.7, "1000 K": 23.7}, "isochoric_specific_heat_at_298_K_J_per_g_K": 0.568, "mean_on_site_force_constant_N_per_m": {"Fe": 301, "N": 353}, "rms_displacement_along_one_axis_at_298_K_Å": {"Fe": 0.052, "N": 0.059}, "rms_displacement_along_one_axis_at_0_K_Å": {"Fe": 0.035, "N": 0.048}, "rms_displacement_by_axis_at_298_K_Å": {"Fe": {"a": 0.048, "b": 0.05, "c": 0.057}, "N": {"a": 0.054, "b": 0.057, "c": 0.065}}}, "ground_state": {"method": "r²SCAN", "program": "dft", "energy_above_hull_meV_per_atom": 269, "magnetic_order": "ferromagnetic"}, "notes_on_the_results": {"notes": ["The zone's boundary is listed only where a wave doubles the cell. The softest mode there has 77% of its kinetic energy on Fe and 23% on N, and moves the atoms mostly along c. Fe moves furthest.", "The forces are those of its calculated ferromagnetic order at 0 K."]}, "run_times": {"this_property": ["r²SCAN single point (6 atoms, 1,920 k-points, spin-polarised): 54 s on 4 vCPUs (Intel Xeon).", "r²SCAN single point, 61 runs (spin-polarised): from 37 s (6 atoms, 1,920 k-points) to 6.4 min (24 atoms, 480 k-points) on 16 vCPUs, summing to 2.9 h.", "phonopy, phonon spectrum and thermal properties from given force constants (6 atoms): 1 s on 4 vCPUs (Intel Xeon).", "phonopy, phonon density of states from given force constants (6 atoms): 1 s on 4 vCPUs (Intel Xeon).", "phonopy, phonon dispersion from given force constants (6 atoms): 1 s on 4 vCPUs (Intel Xeon).", "Together these used 47 vCPU-hours."]}}